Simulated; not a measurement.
{"formula": "Fe2Rh9Pd", "space_group": "P4/mmm", "property": "magnetocrystalline anisotropy and orbital moments", "method": {"name": "r²SCAN with spin–orbit coupling, in the projected form, by second variation, summed by tetrahedra", "program": "dft", "known_error": "On 20 ferromagnetic metals in our tests, given their measured structures and orders, it had the measured easy direction for 16 and the anisotropy constant within a factor of two for 10, but another order can reverse its sign. r²SCAN has no unique form for spins that can tilt. On 60 random magnets with small cells, in the DFT code but with smearing, older PAW data and coarser k-meshes, the spin–orbit part in its multicollinear form, which we trust less, differed from the projected form's by a median of 21%, and had the other sign for 6. In the projected form, second variation came within 10% of self-consistent runs for 56 of the 58 of those that had both."}, "notes": ["In the calculated order, spins are opposed in all of the Fe–Fe pairs at 3.77 Å and in none at 3.80 Å. The real crystal's pattern can be another.", "The anisotropy is for 0 K, and includes the dipolar energy. We haven't tested the orbital moments against measurements.", "An element's sites are numbered as they come in the structure.", "The remaining notes are on the crystal's structure and ground state.", "r²SCAN puts the magnetic metals Cr, Fe and Co too low in energy beside many of their compounds, so one that has been made can seem unstable, most of all where that element is among its competing phases.", "r²SCAN can give a metal moments that are too large, or that the real one lacks, and can choose the wrong order."], "structure": {"cell": {"a": 3.795, "c": 11.381}, "sites": [["Fe", "2g", 0, 0, 0.3344], ["Rh", "1c", 0.5, 0.5, 0], ["Rh", "2e", 0, 0.5, 0.5], ["Rh", "2h", 0.5, 0.5, 0.3357], ["Rh", "4i", 0, 0.5, 0.1719], ["Pd", "1a", 0, 0, 0]], "relaxed_in": "r²SCAN", "starting_structure": "a calculated one from the Alexandria database"}, "values": {"anisotropy_constant_MJ_per_m3": -0.37, "anisotropy_energy_meV_per_magnetic_atom": -0.19, "easy_plane_at_right_angles_to": "c", "direction_is_clear_of_the_k_point_error": true, "orbital_moments_μB": {"spins along c": {"Fe": 0.059, "Rh3": 0.01, "Rh4": 0.021}, "spins along a": {"Fe": 0.059, "Rh3": 0.01, "Rh4": 0.019}}}, "ground_state": {"method": "r²SCAN", "program": "dft", "energy_above_hull_meV_per_atom": 47, "magnetic_order": "antiferromagnetic"}, "notes_on_the_results": {"notes": ["Spin–orbit coupling is added to the collinear state by second variation. In r²SCAN the spin moments within atomic spheres are Fe ±3.37, Rh3 ±0.29, Rh4 ±0.35 μB. The magnetic atoms are taken to be those of Fe.", "The spins lie in the plane at right angles to c. Along c they cost 0.188 meV per magnetic atom more, so K = −0.367 MJ/m³, to within about 0.052 from the k-points and how they are summed.", "In meV per magnetic atom, the energy along a less that along c is made of −0.049 from spin–orbit coupling in second variation with smearing, −0.033 from removing the smearing and −0.106 from the dipolar fields between the atoms (without a sample's shape). Half the change in each element's spin–orbit energy is Fe −0.060, Rh +0.069, Pd −0.061. That splits what two elements cause together equally between them, and would add up to the first part if second order were exact. The shares leave out what removing the smearing adds, so they are at best a rough guide to which element causes the anisotropy.", "Orbital moments are means over a site's atoms, projected on orthogonalised (Löwdin) atomic orbitals, in second variation, and positive where parallel to the atom's spin.", "The dipolar part is summed over the spin density of the run without spin–orbit coupling. It leaves out each atom's field on itself, taking an atom to be all the points that lie nearest to it.", "In its projected form, r²SCAN sees the spin density only along the direction that is being tested, so a tilt of the spins away from that direction has no exchange field.", "The finest k-mesh has 7,776 points. The directions' energies are summed on it by tetrahedra, which have no smearing but converge more slowly with the k-mesh. The density, the spin and orbital moments and the elements' shares have a Gaussian smearing of 0.1 eV. The PAW data and the cutoff, of 561 eV, are the defaults of the DFT code."]}, "run_times": {"this_property": ["r²SCAN single point (12 atoms, 288 k-points, spin-polarised): 72 s on 8 vCPUs (Intel Xeon).", "NumPy and SciPy, dipolar sum over the spin density: 10 s on 8 vCPUs (Intel Xeon).", "r²SCAN single point with force-theorem magnetic anisotropy, continued from the converged state, 2 runs (12 atoms, 288 k-points, spin-polarised): 9.1 min (2,304-point k-mesh for the non-self-consistent bands) and 22 min (7,776-point k-mesh for the non-self-consistent bands) on 8 vCPUs (Intel Xeon).", "Together these used 4.3 vCPU-hours."]}}